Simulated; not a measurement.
{"formula": "Mg2FeO4", "space_group": "Cmmm", "property": "band gap and magnetic moments under pressure", "method": {"name": "r²SCAN+U (U = 2.5 eV on Fe), from cells of slightly less and more volume with the shape and atoms relaxed, at 0 K", "program": "dft", "known_error": "In our tests of r²SCAN on nine mostly stiff crystals without moments, the gap's dE/d ln V was on average 1.0 eV from the measured one and its dE/dP 7 meV per GPa, though a soft crystal's error per GPa can be many times that, and those tests say nothing of a magnet's slopes."}, "notes": ["The remaining notes are on the crystal's structure and ground state.", "In our tests on oxides, the gap in r²SCAN with a U missed measured ones by 0.5 eV on average, and was about as often too wide as too narrow.", "r²SCAN+U can choose the wrong magnetic order, or give one to a crystal that really has none."], "structure": {"cell": {"a": 5.966, "b": 8.188, "c": 2.919}, "sites": [["Mg", "4e", 0.25, 0.25, 0], ["Fe", "2c", 0.5, 0, 0.5], ["O", "4g", 0.2914, 0, 0], ["O", "4j", 0, 0.2725, 0.5]], "relaxed_in": "r²SCAN+U (U = 2.5 eV on Fe)", "starting_structure": "a calculated one from the Alexandria database"}, "values": {"gap_slope_with_pressure_meV_per_GPa": 10.7, "gap_slope_with_log_volume_eV": -1.42, "least_direct_gap_slope_with_log_volume_eV": -1.37, "log_moment_slope_with_log_volume": 0.43, "hydrostatic_bulk_modulus_GPa": 133}, "ground_state": {"method": "r²SCAN+U", "program": "dft", "energy_above_hull_meV_per_atom": 65, "band_gap_eV": 1.83, "magnetic_order": "antiferromagnetic"}, "notes_on_the_results": {"notes": ["With 2% less and more volume (steps of 0.02 in ln V), and the shape and atoms relaxed, in the same magnetic order, the pressure changes by +2.77 and −2.56 GPa, which is a bulk modulus of 133 GPa. Each 1% of volume changes a by 0.45%, b by 0.28% and c by 0.27%.", "The r²SCAN+U gap changes by +28 meV when squeezed and by −29 meV when stretched, so dE/d ln V is −1.42 eV and dE/dP is 10.7 meV per GPa.", "The least direct gap changes by +27 meV when squeezed and by −28 meV when stretched, so its dE/d ln V is −1.37 eV and its dE/dP is 10.3 meV per GPa.", "The integral of the spin density's size, which is 0.36 μB per atom, changes by −0.84% when squeezed and by +0.87% when stretched, so d ln m/d ln V is 0.43."]}, "run_times": {"this_property": ["r²SCAN+U relaxation in a fixed cell, 6 runs (14 atoms, 300 k-points, spin-polarised): from 11 s (1 step) to 21 s (4 steps) on 16 vCPUs (AMD EPYC), summing to 90 s.", "r²SCAN+U single point with band energies, 3 runs (14 atoms, 300 k-points, bands at 36 k-points, spin-polarised): 12 to 13 s each on 16 vCPUs (AMD EPYC), summing to 37 s.", "Together these used 34 vCPU-minutes."]}}